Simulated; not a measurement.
{"formula": "MgCO3", "space_group": "R-3c", "property": "relaxed structure and ground state", "method": {"name": "vdW-DF2", "program": "VASP 6.6.1", "in_general": "The crystal is relaxed with density functional theory in VASP, a plane-wave PAW code, using vdW-DF2, a nonlocal van der Waals functional, with spin. DFT starts from a learned potential's guess (PET-MAD or PET-OMat) where that lies near the starting structure, and from the starting structure too where the guess goes far. A few collinear magnetic orders are tried wherever a moment survives, and the relaxation keeps the starting symmetry unless such an order lowers it. All this is at 0 K, for perfectly ordered crystals, without zero-point energy, spin–orbit coupling or a Hubbard U. VASP gives the energies, forces and stresses, and our own optimiser moves the atoms and the cell, with the stress corrected for the finite cutoff."}, "values": {"volume_Å3_per_atom": 9.8, "density_g_per_cm3": 2.86, "formation_energy_eV_per_atom": -2.237, "band_gap_eV": 4.97, "least_direct_gap_eV": 5.56, "magnetic_order": "none"}, "structure": {"cell": {"a": 4.714, "c": 15.276}, "sites": [["Mg", "6b", 0, 0, 0], ["C", "6a", 0, 0, 0.25], ["O", "18e", 0.2762, 0, 0.25]], "relaxed_in": "vdW-DF2", "starting_structure": "a measured one from the Crystallography Open Database", "before_relaxation": {"space_group": "R-3c", "cell": {"a": 4.635, "c": 15.019}, "sites": [["Mg", "6b", 0, 0, 0], ["C", "6a", 0, 0, 0.25], ["O", "18e", 0.2778, 0, 0.25]]}}, "measured": ["Measured at 297 K: a = 4.635 Å and c = 15.019 Å (Markgraf and Reeder, American Mineralogist 70, 590, 1985; COD 9000971). The relaxed volume is 5.2% larger. In the measured cell, the relaxed fractional coordinates put every atom within 0.01 Å of its measured place."], "notes_on_the_results": {"notes": ["Relaxed MgCO₃: space group R-3c, 10 atoms in the primitive cell, 9.80 Å³ per atom, 2.86 g/cm³", "Neighbours: Mg has 6 O at 2.14 Å [MgO₆ octahedron]. C has 3 O at 1.30 Å. O has 1 C at 1.30 Å and 2 Mg at 2.14 Å. The shortest Mg–Mg distance is 3.73 Å.", "Formation energy: −2.237 eV per atom, from hcp Mg (space group P6_3/mmc), graphite (space group P6_3/mmc) and O₂ molecules.", "Magnetism: no moments survive from a start with parallel spins.", "Band gap (vdW-DF2): 4.97 eV, indirect, from a point near k = (0.31, 0.31, 0) to a point near k = (0, 0, 1.05). The least direct gap is 5.56 eV, at a point near k = (0.02, 0.02, 0.67). Here k is in the reciprocal axes of the conventional cell."]}, "run_times": {"this_calculation": ["VASP, vdW-DF2 single point, 2 runs (10 atoms): 19 s (4×4×4 k-mesh, spin-polarised, light settings) and 56 s (200 k-points) on 16 vCPUs.", "The learned potential PET-OMat, finite-difference Hessian to precondition DFT's relaxation (10 atoms): 9 s on 4 vCPUs (AMD EPYC).", "VASP, vdW-DF2 relaxation (10 atoms, 4×4×4 k-mesh, 4 steps): 87 s on 16 vCPUs (Intel Xeon).", "VASP, vdW-DF2 single point with band energies (10 atoms, 108 k-points, bands at 132 k-points): 44 s on 16 vCPUs (AMD EPYC).", "Together these used 56 vCPU-minutes."]}}